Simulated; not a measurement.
{"formula": "Tl(SO4)(OH)", "space_group": "P1", "property": "spin–orbit splittings at the band edges", "method": {"name": "r²SCAN with spin–orbit coupling", "program": "dft", "known_error": "In our tests on 11 semiconductors with no atom heavier than tellurium, r²SCAN's split-off energies were typically 5% under the measured ones (in Carrier and Wei, arXiv:cond-mat/0403409), while its gaps are usually too narrow, and its spin splittings have had only one test against measurement (Sakano et al., arXiv:1205.3005)."}, "notes": ["The bands, and so the gap, were made self-consistent with spin–orbit coupling, with no atom moved.", "Coordinates of k are in the reciprocal axes of the conventional cell.", "The remaining notes are on the crystal's structure and ground state.", "The gap in r²SCAN is typically 20 to 30% too narrow, by our tests."], "values": {"r²SCAN_gap_without_the_coupling_eV": 2.05, "r²SCAN_gap_with_the_coupling_eV": 2.05, "valence_top_at": "near k = (0.08, 0.08, −0.08)", "conduction_bottom_at": "Γ", "valence_spin_splitting_meV": 9, "valence_spin_splitting_coefficient_α_eV_Å": 0.06, "conduction_spin_splitting_meV": 0, "conduction_spin_splitting_coefficient_α_eV_Å": "under 0.05"}, "structure": {"cell": {"a": 5.336, "b": 5.437, "c": 7.717, "alpha": 108.41, "beta": 108.57, "gamma": 93.86}, "sites": [["Tl", "1a", 0, 0, 0], ["Tl", "1a", 0.4997, 0.0046, 0.4967], ["H", "1a", 0.0451, 0.7123, 0.2217], ["H", "1a", 0.9601, 0.29, 0.778], ["S", "1a", 0.3487, 0.6033, 0.7474], ["S", "1a", 0.6556, 0.3979, 0.2453], ["O", "1a", 0.1202, 0.8981, 0.2558], ["O", "1a", 0.1607, 0.6308, 0.8571], ["O", "1a", 0.2933, 0.7744, 0.6294], ["O", "1a", 0.2867, 0.3232, 0.6219], ["O", "1a", 0.4305, 0.2151, 0.0728], ["O", "1a", 0.6314, 0.6732, 0.8834], ["O", "1a", 0.6163, 0.6735, 0.286], ["O", "1a", 0.6888, 0.3288, 0.4206], ["O", "1a", 0.8592, 0.117, 0.7524], ["O", "1a", 0.9049, 0.3822, 0.1959]], "relaxed_in": "r²SCAN", "starting_structure": "a guess, made by putting other elements into another crystal's structure, and relaxing or resizing it with learned potentials"}, "ground_state": {"method": "r²SCAN", "program": "dft", "energy_above_hull_meV_per_atom": 10, "magnetic_order": "none"}, "notes_on_the_results": {"notes": ["Without the coupling, neither edge is a threefold level that lies clear of the other bands, so no split-off energy is given.", "Spins at the valence edge: the band's two branches lie 8.6 meV apart. The edge lies 0.142 Å⁻¹ from Γ, where time reversal makes them meet, and 3.4 meV higher than the band there. Near Γ they part by 2αk, with a linear coefficient α of 0.06 eV Å roughly along [0 3 2] and under 0.05 across it. The spins mix Rashba's pattern with a radial one. Their component along any one axis makes up at most 55% of their squared length, with each direction of k weighted by its splitting squared. Rashba's pattern makes up 41% of the spins' squared length, with the same weights.", "Spins at the conduction edge: the band's two branches lie within 1 meV of each other. Near Γ they have no splitting that is linear in k, or one with a coefficient under 0.05 eV Å. The fit gives about 0.019, which is too small to be resolved here."]}, "run_times": {"this_property": ["r²SCAN+SOC single point with band energies (16 atoms, 54 k-points, with a search for the band edges over many further k-points): 61 s on 16 vCPUs (Intel Xeon)."]}}